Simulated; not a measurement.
{"formula": "ZrWFe4", "space_group": "F-43m", "property": "plasma frequency and Fermi velocity", "method": {"name": "r²SCAN", "program": "The DFT code and BoltzTraP2 26.3.1", "known_error": "In our tests on 28 metals, its plasma frequencies missed the measured ones by 13% in the median and were mostly too high, most of all in the magnets Fe and FeSn, at 1.7 and 2.6 times the measured."}, "notes": ["BoltzTraP2 interpolated the bands from 104 irreducible k-points. The sums over the Fermi surface are at 300 K, without spin–orbit coupling. The plasma frequency is Drude's, unscreened. All electrons are taken to have one mean free path λ, which isn't calculated. Correlations that make electrons heavier are left out.", "These are the figures of the magnetic order that is given, and can change much with that order.", "The remaining notes are on the crystal's structure and ground state.", "r²SCAN puts the magnetic metals Cr, Fe and Co too low in energy beside many of their compounds, so one that has been made can seem unstable, most of all where that element is among its competing phases.", "r²SCAN can give a metal moments that are too large, or that the real one lacks, and can choose the wrong order."], "structure": {"cell": {"a": 6.929}, "sites": [["Zr", "4a", 0, 0, 0], ["W", "4c", 0.25, 0.25, 0.25], ["Fe", "16e", 0.6243, 0.6243, 0.6243]], "relaxed_in": "r²SCAN", "starting_structure": "a calculated one from the Alexandria database"}, "values": {"plasma_frequency_eV": 3.62, "rms_fermi_velocity_1e5_m_per_s": 2.73, "resistivity_times_mean_free_path_1e-16_ohm_m2": 11.0, "spin_polarisation_of_current_percent": 5}, "ground_state": {"method": "r²SCAN", "program": "dft", "energy_above_hull_meV_per_atom": 159, "magnetic_order": "ferromagnetic"}, "notes_on_the_results": {"notes": ["The mean plasma frequency is 2.63 eV for the majority spin and 2.49 eV for the minority spin, which add in squares. In these sums the two spins have 0.66 and 0.27 states per eV and atom, with root-mean-square velocities of 2.35 and 3.51 × 10⁵ m/s. With one relaxation time, the current's spin polarisation is 5%, in favour of the majority spin."]}, "run_times": {"this_property": ["r²SCAN single point with band energies, 2 runs (6 atoms, 1,024 k-points, spin-polarised): 25 s (bands at 45 k-points) and 37 s (bands at 104 k-points) on 4 vCPUs (Intel Xeon).", "r²SCAN single point with band energies (6 atoms, 1,024 k-points, bands at 320 k-points, spin-polarised): 33 s on 16 vCPUs (Intel Xeon).", "BoltzTraP2, band interpolation and Boltzmann transport, 2 runs (6 atoms): 4 s (8 bands, 45 irreducible k-points) and 4 s (9 bands, 104 irreducible k-points) on 4 vCPUs (AMD EPYC).", "Together these used 13 vCPU-minutes."]}}